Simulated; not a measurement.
{"material": "In₀.₂₅Al₀.₄₃₇₅Ga₀.₃₁₂₅N/In₀.₁₈₇₅Al₀.₁₈₇₅Ga₀.₆₂₅N on GaN(0001)", "family": "junctions of wurtzite nitrides and oxides", "design": {"substrate": "GaN", "face": "0001", "first": "In0.25Al0.4375Ga0.3125N", "second": "In0.1875Al0.1875Ga0.625N"}, "junction": "In₀.₂₅Al₀.₄₃₇₅Ga₀.₃₁₂₅N/In₀.₁₈₇₅Al₀.₁₈₇₅Ga₀.₆₂₅N on GaN(0001)", "substrate": "GaN", "face": "0001", "method": "VASP 6.6.1, with our DFT code for larger cells. Each layer is strained to the substrate's lattice and relaxed in r²SCAN+rVV10. Its band edges are HSE06's, plus the shift that spin–orbit coupling gives the valence edge in r²SCAN. A superlattice of the two, relaxed in r²SCAN, lines them up. An alloy's conduction edge is the centre of its lowest unfolded valley. For the first layer, our DFT code then relaxed the small cell and several random ones of 256 atoms in r²SCAN+rVV10, under the same strain, and calculated their levels in HSE06. The random cells' mean edges take the place of the small cell's. They are lined up with that cell by the mean potential at their atoms. The two programs' energies are matched at the small cell's highest filled and lowest empty levels, and our DFT code's unfolded weights are scaled to match VASP's in the small cell. The superlattice, the spin–orbit shift and the structures that are shown are the small cell's.", "check_against_measurements": {"summary": "Against ten measured wurtzite junctions, all with GaN or ZnO as one side, changes in the barrier for holes were worse than predicting none. That comes from ScAlN on GaN, which missed a second-hand value (Jin et al., 2020, as quoted by Lonergan et al., 2026) by 0.79 eV. Our DFT code gives the same barrier within 0.01, and the cause is unchecked. Scandium was left out of these rules after that was seen. The other nine missed by 0.07 on average, where their measured barriers average only 0.11 and none is over 0.25, so they miss the bar too. Of four barriers for electrons, two came out at about half the measured value, and one at over twice it. Larger barriers are unchecked, and the gaps weren't scored.", "properties": {"barrier for electrons": {"bar": "missed, with only four measured junctions against the six needed, which were 0.18 eV off on barriers that average 0.33", "least_change_taken_as_resolved": "0.35 eV"}, "barrier for holes": {"bar": "missed, with an error in a change of 0.25 eV, or 0.09 without one junction with scandium, where predicting no change has 0.17 and the bar is half of that", "least_change_taken_as_resolved": "0.35 eV"}}, "failed": {"barrier for holes, counting one junction with scandium, which was then left out of the family": "an error in a change of 0.25 eV, against a bar of 0.09 and 0.17 for predicting no change"}}, "limits": "The atoms are at rest and the interfaces abrupt. Each layer is taken as coherent and uniform, whether or not it could be grown so. This method's gaps are mostly too small, by up to about 0.3 eV in cubic III–V compounds, 0.5 in cubic II–VI ones and 0.9 in ZnO, so it can close a narrow gap that is really open. On this polar face the layers' polarisation gives them fields. The barriers are the steps at the interfaces, without those. In the first layer, the small cell lines indium up in a chain, which tends to lift and split its top valence levels. That is why the edges are from larger cells. The splitting and the structures that are shown, the superlattice's too, have the chain, and aren't the random alloy's. The random cells' standard errors are only from the scatter between them, and their edges aren't known to have converged with their size. In the first layer, the highest level of some random cells is a tail state with little of Γ's weight, and their band itself lies lower. The alloy of the second layer has only its small cell. An alloy's small cell can split its top valence bands without any strain, which lifts its valence edge. The small cell also mixes the valleys, so the conduction edge can lie 0.3 eV or more above the cell's lowest level, and is then uncertain by about 0.1. The line-up is the mean over two cuts of the alloy's cell, of which the first is shown. The check against measurements was made without the larger cells, so it doesn't test that step.", "definition": "A barrier is the step in energy that a carrier meets in passing from the first layer into the second, as the mean of the superlattice's two interfaces. For electrons it is the second layer's conduction edge less the first's, and for holes the first layer's valence edge less the second's.", "barriers_eV": {"HSE06": {"electrons": -0.025, "holes": -0.14}, "HSE06 with spin–orbit coupling": {"electrons": -0.025, "holes": -0.139}}, "alignment_as_calculated": "of type I, with both carriers in the second layer, though its smaller barrier is near enough to zero for the method's error to change the type", "fields_along_0001_in_the_superlattices_layers_MV_per_cm": [-0.4, -0.2], "first_layer": {"material": "In0.25Al0.4375Ga0.3125N", "cell": "one special quasirandom structure of 32 atoms, and 12 random cells of 256 for its edges", "unstrained_a_by_Vegards_law_A": 3.237, "mean_strain_in_plane_percent": -1.7, "strain_along_growth_axis_percent": 1.42, "mean_tensile_stress_in_plane_GPa": -6.5, "mean_bond_lengths_A": {"Al–N": 1.9, "Ga–N": 1.952, "In–N": 2.095}, "band_gap_eV": {"HSE06": 3.059, "HSE06 with spin–orbit coupling": 3.058}, "standard_errors_of_the_random_cells_mean_eV": {"valence_edge": 0.024, "conduction_edge": 0.007, "gap": 0.029}, "small_cells_HSE06_valleys_above_its_own_conduction_edge_eV": {"Γ": [0.0], "U": [2.1, 2.04, 2.07], "K": [2.66], "M": [3.09, 3.03, 2.99]}, "small_cells_r2SCAN_splitting_of_top_two_valence_bands_by_strain_and_its_low_symmetry_eV": 0.086, "small_cells_own_highest_level_above_the_valence_edge_eV": 0.205, "structure_before_relaxing": {"cell_A": [[6.364, 0.0, 0.0], [-3.182, 5.511, 0.0], [0.0, 0.0, 10.552]], "symbols": ["In", "N", "Ga", "N", "Ga", "N", "Al", "N", "Ga", "N", "Al", "N", "In", "N", "Al", "N", "Al", "N", "Al", "N", "Ga", "N", "In", "N", "Al", "N", "Al", "N", "In", "N", "Ga", "N"], "positions_A": [[0.0, 1.837, 1.319], [0.0, 1.837, 3.297], [1.591, 0.919, 3.957], [1.591, 0.919, 0.66], [0.0, 1.837, 6.595], [0.0, 1.837, 8.573], [1.591, 0.919, 9.233], [1.591, 0.919, 5.935], [-1.591, 4.593, 1.319], [-1.591, 4.593, 3.297], [0.0, 3.674, 3.957], [0.0, 3.674, 0.66], [-1.591, 4.593, 6.595], [-1.591, 4.593, 8.573], [0.0, 3.674, 9.233], [0.0, 3.674, 5.935], [3.182, 1.837, 1.319], [3.182, 1.837, 3.297], [4.773, 0.919, 3.957], [4.773, 0.919, 0.66], [3.182, 1.837, 6.595], [3.182, 1.837, 8.573], [4.773, 0.919, 9.233], [4.773, 0.919, 5.935], [1.591, 4.593, 1.319], [1.591, 4.593, 3.297], [3.182, 3.674, 3.957], [3.182, 3.674, 0.66], [1.591, 4.593, 6.595], [1.591, 4.593, 8.573], [3.182, 3.674, 9.233], [3.182, 3.674, 5.935]]}, "structure_after_relaxing": {"cell_A": [[6.364, 0.0, 0.0], [-3.182, 5.511, 0.0], [0.0, 0.0, 10.592]], "symbols": ["In", "N", "Ga", "N", "Ga", "N", "Al", "N", "Ga", "N", "Al", "N", "In", "N", "Al", "N", "Al", "N", "Al", "N", "Ga", "N", "In", "N", "Al", "N", "Al", "N", "In", "N", "Ga", "N"], "positions_A": [[0.038, 1.837, 1.381], [-0.036, 1.844, 3.476], [1.601, 0.915, 3.975], [1.738, 0.906, 0.569], [0.002, 1.861, 6.565], [0.121, 1.923, 8.586], [1.608, 0.948, 9.262], [1.59, 1.002, 5.91], [-1.565, 4.609, 1.306], [-1.587, 4.563, 3.292], [-0.008, 3.673, 3.937], [0.05, 3.789, 0.615], [-1.609, 4.57, 6.673], [-1.566, 4.605, 8.812], [0.015, 3.674, 9.325], [-0.018, 3.588, 5.785], [3.175, 1.823, 1.373], [3.197, 1.839, 3.27], [4.748, 0.92, 3.948], [4.652, 0.844, 0.834], [3.171, 1.862, 6.555], [3.058, 1.894, 8.525], [4.758, 0.946, 9.314], [4.762, 1.019, 5.862], [1.576, 4.584, 1.38], [1.577, 4.587, 3.308], [3.179, 3.656, 3.866], [3.147, 3.644, 0.765], [1.603, 4.571, 6.604], [1.57, 4.466, 8.711], [3.168, 3.65, 9.373], [3.194, 3.569, 5.725]]}}, "second_layer": {"material": "In0.1875Al0.1875Ga0.625N", "cell": "one special quasirandom structure of 32 atoms", "unstrained_a_by_Vegards_law_A": 3.235, "mean_strain_in_plane_percent": -1.64, "strain_along_growth_axis_percent": 0.96, "mean_tensile_stress_in_plane_GPa": -7.1, "mean_bond_lengths_A": {"Al–N": 1.891, "Ga–N": 1.947, "In–N": 2.091}, "band_gap_eV": {"HSE06": 2.894, "HSE06 with spin–orbit coupling": 2.895}, "HSE06_valleys_above_conduction_edge_eV": {"Γ": [0.0], "U": [2.22, 2.2, 2.25], "K": [2.99], "M": [3.31, 3.32, 3.37]}, "r2SCAN_splitting_of_top_two_valence_bands_by_strain_and_the_cells_low_symmetry_eV": 0.11, "structure_before_relaxing": {"cell_A": [[6.364, 0.0, 0.0], [-3.182, 5.511, 0.0], [0.0, 0.0, 10.586]], "symbols": ["Ga", "N", "Al", "N", "Ga", "N", "Ga", "N", "Al", "N", "Ga", "N", "Ga", "N", "In", "N", "Ga", "N", "In", "N", "Ga", "N", "Ga", "N", "In", "N", "Ga", "N", "Ga", "N", "Al", "N"], "positions_A": [[0.0, 1.837, 1.323], [0.0, 1.837, 3.308], [1.591, 0.919, 3.97], [1.591, 0.919, 0.662], [0.0, 1.837, 6.616], [0.0, 1.837, 8.601], [1.591, 0.919, 9.263], [1.591, 0.919, 5.955], [-1.591, 4.593, 1.323], [-1.591, 4.593, 3.308], [0.0, 3.674, 3.97], [0.0, 3.674, 0.662], [-1.591, 4.593, 6.616], [-1.591, 4.593, 8.601], [0.0, 3.674, 9.263], [0.0, 3.674, 5.955], [3.182, 1.837, 1.323], [3.182, 1.837, 3.308], [4.773, 0.919, 3.97], [4.773, 0.919, 0.662], [3.182, 1.837, 6.616], [3.182, 1.837, 8.601], [4.773, 0.919, 9.263], [4.773, 0.919, 5.955], [1.591, 4.593, 1.323], [1.591, 4.593, 3.308], [3.182, 3.674, 3.97], [3.182, 3.674, 0.662], [1.591, 4.593, 6.616], [1.591, 4.593, 8.601], [3.182, 3.674, 9.263], [3.182, 3.674, 5.955]]}, "structure_after_relaxing": {"cell_A": [[6.364, 0.0, 0.0], [-3.182, 5.511, 0.0], [0.0, 0.0, 10.583]], "symbols": ["Ga", "N", "Al", "N", "Ga", "N", "Ga", "N", "Al", "N", "Ga", "N", "Ga", "N", "In", "N", "Ga", "N", "In", "N", "Ga", "N", "Ga", "N", "In", "N", "Ga", "N", "Ga", "N", "Al", "N"], "positions_A": [[0.014, 1.832, 1.338], [0.112, 1.862, 3.286], [1.59, 0.927, 3.928], [1.593, 0.865, 0.664], [0.033, 1.818, 6.616], [0.031, 1.728, 8.54], [1.587, 0.897, 9.271], [1.605, 0.921, 5.85], [-1.607, 4.59, 1.351], [-1.614, 4.634, 3.286], [-0.024, 3.664, 3.991], [-0.127, 3.65, 0.793], [-1.605, 4.611, 6.579], [-1.719, 4.637, 8.513], [-0.028, 3.674, 9.275], [-0.007, 3.665, 5.975], [3.181, 1.861, 1.261], [3.046, 1.881, 3.221], [4.745, 0.962, 4.041], [4.785, 1.035, 0.586], [3.149, 1.836, 6.666], [3.162, 1.875, 8.628], [4.786, 0.927, 9.209], [4.76, 0.919, 6.142], [1.634, 4.595, 1.346], [1.587, 4.494, 3.439], [3.186, 3.655, 3.999], [3.333, 3.658, 0.539], [1.609, 4.569, 6.641], [1.717, 4.607, 8.594], [3.207, 3.681, 9.228], [3.19, 3.649, 5.951]]}}, "superlattice_before_relaxing": {"cell_A": [[6.364, 0.0, 0.0], [-3.182, 5.511, 0.0], [0.0, 0.0, 31.763]], "symbols": ["In", "N", "Ga", "N", "Ga", "N", "Al", "N", "Ga", "N", "Al", "N", "In", "N", "Al", "N", "Al", "N", "Al", "N", "Ga", "N", "In", "N", "Al", "N", "Al", "N", "In", "N", "Ga", "N", "In", "N", "Ga", "N", "Ga", "N", "Al", "N", "Al", "N", "Al", "N", "Al", "N", "Al", "N", "Ga", "N", "Al", "N", "Ga", "N", "Ga", "N", "Al", "N", "Ga", "N", "Ga", "N", "In", "N", "Ga", "N", "In", "N", "Ga", "N", "Ga", "N", "In", "N", "Ga", "N", "Ga", "N", "Al", "N", "Ga", "N", "Al", "N", "Al", "N", "Ga", "N", "Ga", "N", "In", "N", "In", "N", "Ga", "N"], "positions_A": [[0.038, 1.837, 1.381], [-0.036, 1.844, 3.476], [1.601, 0.915, 3.975], [1.738, 0.906, 0.569], [0.002, 1.861, 6.565], [0.121, 1.923, 8.586], [1.608, 0.948, 9.262], [1.59, 1.002, 5.91], [-1.565, 4.609, 1.306], [-1.587, 4.563, 3.292], [-0.008, 3.673, 3.937], [0.05, 3.789, 0.615], [-1.609, 4.57, 6.673], [-1.566, 4.605, 8.812], [0.015, 3.674, 9.325], [-0.018, 3.588, 5.785], [3.175, 1.823, 1.373], [3.197, 1.839, 3.27], [4.748, 0.92, 3.948], [4.652, 0.844, 0.834], [3.171, 1.862, 6.555], [3.058, 1.894, 8.525], [4.758, 0.946, 9.314], [4.762, 1.019, 5.862], [1.576, 4.584, 1.38], [1.577, 4.587, 3.308], [3.179, 3.656, 3.866], [3.147, 3.644, 0.765], [1.603, 4.571, 6.604], [1.57, 4.466, 8.711], [3.168, 3.65, 9.373], [3.194, 3.569, 5.725], [0.038, 1.837, 11.973], [-0.036, 1.844, 14.068], [1.601, 0.915, 14.567], [1.738, 0.906, 11.161], [-1.565, 4.609, 11.898], [-1.587, 4.563, 13.884], [-0.008, 3.673, 14.529], [0.05, 3.789, 11.207], [3.175, 1.823, 11.965], [3.197, 1.839, 13.862], [4.748, 0.92, 14.54], [4.652, 0.844, 11.426], [1.576, 4.584, 11.972], [1.577, 4.587, 13.9], [3.179, 3.656, 14.458], [3.147, 3.644, 11.357], [0.014, 1.832, 17.226], [0.112, 1.862, 19.174], [1.59, 0.927, 19.816], [1.593, 0.865, 16.552], [0.033, 1.818, 22.504], [0.031, 1.728, 24.428], [1.587, 0.897, 25.159], [1.605, 0.921, 21.738], [-1.607, 4.59, 17.24], [-1.614, 4.634, 19.174], [-0.024, 3.664, 19.88], [-0.127, 3.65, 16.681], [-1.605, 4.611, 22.467], [-1.719, 4.637, 24.401], [-0.028, 3.674, 25.163], [-0.007, 3.665, 21.863], [3.181, 1.861, 17.149], [3.046, 1.881, 19.109], [4.745, 0.962, 19.929], [4.785, 1.035, 16.474], [3.149, 1.836, 22.554], [3.162, 1.875, 24.516], [4.786, 0.927, 25.098], [4.76, 0.919, 22.03], [1.634, 4.595, 17.234], [1.587, 4.494, 19.327], [3.186, 3.655, 19.887], [3.333, 3.658, 16.427], [1.609, 4.569, 22.529], [1.717, 4.607, 24.482], [3.207, 3.681, 25.116], [3.19, 3.649, 21.839], [0.014, 1.832, 27.809], [0.112, 1.862, 29.757], [1.59, 0.927, 30.399], [1.593, 0.865, 27.135], [-1.607, 4.59, 27.823], [-1.614, 4.634, 29.757], [-0.024, 3.664, 30.463], [-0.127, 3.65, 27.264], [3.181, 1.861, 27.732], [3.046, 1.881, 29.692], [4.745, 0.962, 30.512], [4.785, 1.035, 27.057], [1.634, 4.595, 27.817], [1.587, 4.494, 29.91], [3.186, 3.655, 30.47], [3.333, 3.658, 27.01]]}, "superlattice_after_relaxing": {"cell_A": [[6.364, 0.0, 0.0], [-3.182, 5.511, 0.0], [0.0, 0.0, 31.763]], "symbols": ["In", "N", "Ga", "N", "Ga", "N", "Al", "N", "Ga", "N", "Al", "N", "In", "N", "Al", "N", "Al", "N", "Al", "N", "Ga", "N", "In", "N", "Al", "N", "Al", "N", "In", "N", "Ga", "N", "In", "N", "Ga", "N", "Ga", "N", "Al", "N", "Al", "N", "Al", "N", "Al", "N", "Al", "N", "Ga", "N", "Al", "N", "Ga", "N", "Ga", "N", "Al", "N", "Ga", "N", "Ga", "N", "In", "N", "Ga", "N", "In", "N", "Ga", "N", "Ga", "N", "In", "N", "Ga", "N", "Ga", "N", "Al", "N", "Ga", "N", "Al", "N", "Al", "N", "Ga", "N", "Ga", "N", "In", "N", "In", "N", "Ga", "N"], "positions_A": [[0.058, 1.826, 1.373], [-0.034, 1.836, 3.477], [1.599, 0.91, 3.991], [1.749, 0.875, 0.548], [0.0, 1.857, 6.58], [0.118, 1.922, 8.613], [1.607, 0.949, 9.289], [1.59, 0.998, 5.931], [-1.57, 4.597, 1.326], [-1.59, 4.555, 3.311], [-0.006, 3.664, 3.946], [0.039, 3.789, 0.638], [-1.609, 4.564, 6.692], [-1.566, 4.605, 8.837], [0.015, 3.674, 9.352], [-0.017, 3.584, 5.8], [3.176, 1.812, 1.369], [3.192, 1.834, 3.274], [4.748, 0.914, 3.948], [4.661, 0.838, 0.858], [3.173, 1.858, 6.576], [3.061, 1.891, 8.554], [4.759, 0.946, 9.359], [4.761, 1.016, 5.87], [1.584, 4.574, 1.377], [1.579, 4.575, 3.312], [3.176, 3.648, 3.883], [3.158, 3.634, 0.747], [1.601, 4.571, 6.624], [1.569, 4.469, 8.737], [3.166, 3.65, 9.4], [3.191, 3.565, 5.746], [0.044, 1.847, 12.022], [-0.03, 1.86, 14.126], [1.598, 0.901, 14.618], [1.737, 0.913, 11.194], [-1.567, 4.612, 11.923], [-1.591, 4.566, 13.903], [-0.03, 3.691, 14.59], [0.053, 3.793, 11.239], [3.17, 1.832, 12.008], [3.185, 1.857, 13.913], [4.742, 0.93, 14.564], [4.654, 0.85, 11.482], [1.576, 4.583, 12.018], [1.574, 4.583, 13.959], [3.192, 3.672, 14.528], [3.144, 3.648, 11.388], [-0.016, 1.866, 17.138], [0.107, 1.885, 19.105], [1.581, 0.934, 19.765], [1.584, 0.872, 16.568], [0.03, 1.82, 22.482], [0.034, 1.729, 24.41], [1.591, 0.898, 25.144], [1.596, 0.924, 21.7], [-1.605, 4.583, 17.18], [-1.605, 4.632, 19.124], [-0.025, 3.67, 19.855], [-0.146, 3.673, 16.464], [-1.607, 4.616, 22.44], [-1.713, 4.638, 24.382], [-0.025, 3.673, 25.152], [-0.008, 3.668, 21.839], [3.167, 1.867, 17.152], [3.047, 1.888, 19.101], [4.756, 0.968, 19.889], [4.746, 1.029, 16.447], [3.146, 1.838, 22.52], [3.165, 1.874, 24.491], [4.789, 0.929, 25.083], [4.76, 0.922, 21.996], [1.59, 4.584, 17.185], [1.58, 4.5, 19.281], [3.185, 3.667, 19.849], [3.309, 3.658, 16.42], [1.608, 4.574, 22.505], [1.719, 4.609, 24.464], [3.212, 3.68, 25.093], [3.187, 3.656, 21.808], [0.023, 1.83, 27.816], [0.123, 1.855, 29.781], [1.617, 0.912, 30.401], [1.601, 0.864, 27.131], [-1.602, 4.585, 27.813], [-1.615, 4.624, 29.752], [-0.012, 3.68, 30.443], [-0.117, 3.647, 27.261], [3.19, 1.864, 27.728], [3.06, 1.884, 29.694], [4.746, 0.943, 30.516], [4.794, 1.036, 27.05], [1.651, 4.593, 27.8], [1.613, 4.485, 29.89], [3.193, 3.651, 30.507], [3.345, 3.653, 26.99]]}, "run_times": ["r²SCAN+rVV10 relaxation of the 32-atom cell in our DFT code (32 atoms): 16 s on 16 vCPUs (AMD EPYC).", "HSE06 levels of the 32-atom cell in our DFT code (32 atoms): 58 s on 16 vCPUs (Intel Xeon).", "r²SCAN+rVV10 relaxation of a random cell of 256 atoms in our DFT code, 12 runs (256 atoms): 121 to 390 s each on 32 vCPUs (AMD EPYC, Intel Xeon).", "HSE06 levels of a random cell of 256 atoms in our DFT code, 6 runs (256 atoms): 106 to 371 s each on 32 vCPUs (AMD EPYC, Intel Xeon).", "HSE06 levels of a random cell of 256 atoms in our DFT code, 6 runs (256 atoms): 16 to 28 s each on one H100."]}